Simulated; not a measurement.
{"formula": "Cs2Sn2ICl5", "space_group": "Amm2", "property": "orbital make-up of the electronic states", "method": {"name": "r²SCAN+rVV10, with Löwdin's projections of the states", "program": "our DFT code", "known_error": "In our tests on 61 crystals, our DFT code and VASP agreed within 0.05 eV on a centre and 1 point on a share nine times in ten, but another choice of orbitals often changes a share by 10 to 60% of itself, and typically moves a centre by 0.1 eV, or by 0.3 for an early metal's d and 0.7 for a metal's p."}, "notes": ["Our DFT code projects the states on free atoms' orbitals, made orthogonal by Löwdin's method, and our own script averages over energy, so counts and shares are approximate.", "A shell's centre is the mean energy of the middle 80% of its filled states, over all its element's atoms, and its marks are the means around their 10% and 90% points. Its count includes its share of the bonds, so a formally empty shell has one too.", "Energies are from the valence-band top, and states are counted down to −17 eV. A shell may have gaps between its marks, so its centre is a mean and needn't be a level. Weight in a distant band can pull a mark far out, and the centre too.", "The shares of the highest filled and the lowest empty state are means over any states that are degenerate with them. Those within 0.3 eV can differ, since a flatter band nearby can outweigh that state.", "The rest of the states lies in shells that aren't named, such as most elements' outer s, or in no orbital, as between the atoms. Most metals' empty p shells aren't projected on, so their neighbours' counts and shares take in part of that weight.", "The empty d shell of Cs isn't projected on, so the other atoms' shares take in part of that weight.", "These states are calculated without spin–orbit coupling, which would split Cs 5p, I 5p and Sn 5p.", "The remaining notes are on the crystal's structure and ground state.", "The gap of a halide in r²SCAN+rVV10 is typically 25 to 35% too narrow, by our tests.", "With spin–orbit coupling a gap in r²SCAN+rVV10 is usually too narrow, so it needn't be nearer the real one than the gap without."], "caution": "The crystal's structure or ground state is in some doubt; see the notes after the results.", "values": {"filled_shells": {"Cs 5p": {"electrons_per_atom": 6.0, "centre_eV": -8.93, "lower_mark_eV": -9.0, "upper_mark_eV": -8.8}, "Sn 5s": {"electrons_per_atom": 1.9, "centre_eV": -5.93, "lower_mark_eV": -9.7, "upper_mark_eV": -1.3}, "Sn 5p": {"electrons_per_atom": 1.5, "centre_eV": null, "lower_mark_eV": null, "upper_mark_eV": -2.2}, "I 5p": {"electrons_per_atom": 5.4, "centre_eV": -2.84, "lower_mark_eV": -4.6, "upper_mark_eV": -2.0}, "Cl 3p": {"electrons_per_atom": 5.5, "centre_eV": -3.92, "lower_mark_eV": -5.8, "upper_mark_eV": -3.0}}, "shares_within_0.3_eV_of_the_valence_band_top_percent": {"Sn 5s": 35, "Cl 3p": 32, "Sn 5p": 16, "I 5p": 15, "the rest": 3}, "shares_within_0.3_eV_of_the_conduction_band_bottom_percent": {"Sn 5p": 81, "Cl 3p": 4, "I 5p": 1, "the rest": 14}, "shares_of_the_highest_filled_state_percent": {"Sn 5s": 36, "Cl 3p": 34, "I 5p": 15, "Sn 5p": 14, "the rest": 2}, "shares_of_the_lowest_empty_state_percent": {"Sn 5p": 85, "Cl 3p": 2, "the rest": 13}}, "structure": {"cell": {"a": 5.549, "b": 11.735, "c": 11.133}, "sites": [["Cs", "2a", 0, 0, 0], ["Cs", "2a", 0, 0, 0.4667], ["Sn", "4e", 0.5, 0.2343, 0.2276], ["I", "2b", 0.5, 0, 0.7562], ["Cl", "2b", 0.5, 0, 0.1979], ["Cl", "4d", 0, 0.2215, 0.2301], ["Cl", "4e", 0.5, 0.2054, 0.4564]], "relaxed_in": "r²SCAN+rVV10", "starting_structure": "a calculated one, made by putting other elements into a structure from the Materials Project or the Crystallography Open Database and relaxing it with the learned potential PET-OMat"}, "ground_state": {"method": "r²SCAN+rVV10", "program": "our DFT code", "energy_above_hull_meV_per_atom": 31, "magnetic_order": "none"}, "notes_on_the_results": {"notes": ["Part of Sn 5p lies far down, among the s bands, which pull its lower mark down to −16.1 eV, and can pull its centre too, which comes out at −6.21 eV, so neither is given as a value.", "The highest energy at which Cs 5p holds most of the states is −8.81 eV, with no empty range between that and the next filled states.", "The remaining notes are on the crystal's structure and ground state.", "The crystal's relaxation moved far from the starting structure."]}, "run_times": {"this_property": ["Our DFT code, r²SCAN+rVV10 single point with density of states (10 atoms, 45 k-points, 490-point k-mesh for the density of states): 53 s on 16 vCPUs (Intel Xeon)."]}}